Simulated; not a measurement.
{"material": "amorphous Ge₂₃In₁₅Te₆₂", "nominal_atomic_percent": {"Ge": 23.0, "In": 15.0, "Te": 62.0}, "how_its_cells_were_made": "A learned potential (a NEP) cooled 6 melts of about 101 atoms (starting temperature 1200 K) at 0.7 K/ps, under 0.3 GPa, and another, PET-MAD, annealed them. VASP, in r²SCAN+rVV10 without spin, then relaxed each glass's atoms and volume at 0 K. The melts were cooled under a load, which was chosen to bring six trial glasses near their measured densities. So fast a quench leaves more disorder than a real glass has, and the composition may really crystallise or unmix.", "remarks": ["Some of these results are doubtful; see the notes after them."], "cell": "Number 4 of 5. One cell's values scatter about the glass's.", "atoms_in_the_cell": {"Ge": 23, "In": 14, "Te": 61}, "structure": {"method": "A learned potential's quench, last relaxed in r²SCAN+rVV10 by our DFT code.", "cubic_cell_side_angstrom": 14.945, "positions_angstrom": {"Ge": [[0.02, 3.77, 2.55], [5.73, 3.37, 0.58], [2.87, 7.57, 9.96], [11.37, 12.77, 7.26], [9.21, 7.34, 2.01], [4.97, 8.11, 6.49], [8.65, 6.68, 13.47], [12.01, 12.42, 4.87], [9.28, 0.27, 13.84], [1.94, 7.58, 3.78], [6.05, 4.93, 8.24], [11.76, 1.89, 7.88], [10.24, 10.23, 2.79], [8.71, 4.96, 4.92], [1.04, 7.87, 1.43], [9.57, 3.74, 0.46], [13.99, 6.15, 9.96], [10.45, 12.98, 13.82], [0.76, 11.15, 3.45], [10.35, 3.8, 6.85], [13.17, 2.87, 9.78], [0.78, 9.99, 13.2], [9.77, 8.73, 5.79]], "In": [[3.81, 13.72, 4.82], [4.44, 10.09, 11.75], [5.84, 13.74, 12.24], [0.55, 0.28, 7.56], [11.38, 9.67, 12.19], [3.97, 14.79, 8.79], [10.09, 5.92, 9.62], [2.02, 2.91, 0.14], [7.32, 10.58, 13.71], [2.14, 3.26, 10.38], [7.29, 11.49, 5.99], [7.09, 1.02, 6.05], [12.91, 1.16, 0.62], [3.55, 4.18, 4.3]], "Te": [[2.64, 2.22, 7.83], [14.32, 4.44, 8.02], [12.13, 4.83, 11.36], [2.35, 13.08, 7.08], [1.29, 5.93, 11.3], [8.51, 3.69, 8.91], [1.93, 10.01, 10.42], [6.86, 11.31, 11.0], [12.53, 13.17, 0.56], [9.12, 8.05, 11.21], [14.19, 13.09, 13.15], [5.95, 3.69, 5.76], [14.69, 4.07, 13.84], [6.62, 13.71, 4.34], [0.87, 5.29, 4.74], [9.46, 11.04, 7.79], [12.16, 9.82, 4.92], [14.19, 5.93, 1.15], [0.01, 1.88, 11.6], [9.52, 1.98, 5.01], [1.07, 9.42, 5.38], [1.49, 13.24, 14.78], [4.71, 3.35, 11.37], [2.49, 7.91, 14.21], [7.72, 4.99, 2.34], [0.74, 0.58, 1.22], [4.57, 7.35, 3.96], [4.98, 7.33, 11.42], [10.38, 14.75, 8.59], [4.91, 10.56, 7.22], [5.22, 1.14, 2.13], [14.4, 13.28, 4.19], [9.94, 10.55, 14.7], [11.56, 7.01, 7.47], [8.01, 4.23, 13.13], [13.49, 1.36, 5.99], [3.53, 4.89, 1.52], [11.16, 12.36, 11.39], [3.11, 12.0, 2.74], [10.85, 6.54, 4.01], [7.78, 9.69, 3.83], [14.5, 9.99, 1.4], [6.65, 7.98, 14.52], [5.99, 12.77, 14.93], [10.83, 6.59, 14.85], [12.37, 3.01, 2.66], [3.23, 13.93, 11.31], [2.95, 1.39, 3.87], [8.3, 1.16, 1.12], [14.35, 14.05, 9.84], [13.11, 8.51, 9.24], [4.27, 1.83, 13.66], [7.92, 0.58, 11.69], [2.99, 6.7, 7.51], [4.0, 10.5, 14.55], [10.25, 13.0, 3.06], [13.63, 8.28, 13.03], [6.69, 14.67, 8.46], [7.29, 7.07, 7.11], [13.62, 11.85, 8.3], [11.42, 1.67, 13.24]]}}, "density": {"method": "The volume that VASP's r²SCAN+rVV10 gave after the learned potential's quench.", "known_error": "It was about 4% under the measured density in 32 chalcogenide glasses and films.", "g_per_cm3": 5.5}, "thermal_conductivity": {"method": "Calculated by the harmonic theory of Allen and Feldman, in r²SCAN+rVV10 without spin, by our plane-wave PAW DFT code. That relaxed the cell's atoms again at its volume, to 0.003 eV/Å, and found its force constants by perturbation theory, at 300 eV and Γ. They were interpolated to 4×4×4 wavevectors, with the long-ranged forces of the Born charges. A mode's diffusivity sums its couplings to the others by the heat flux, and we gave that sum's delta function a Gaussian's standard deviation of 0.3 meV, which is four spacings of the lower half of the modes. The modes have Bose–Einstein statistics, and the structure is frozen at every temperature. Anharmonicity, the long free paths of sound waves, any electrons' heat and a film's interfaces are left out.", "known_error": "It usually reads low, and it failed its check on changes. For about 35 chalcogenide glasses and films at room temperature, it gave a median of about 0.75 of the measured value, and 0.6 to 1.15 for eight in ten. Most bulk selenides read about 0.7, as did Ge₂Sb₂Te₅, the best-measured film, while one laboratory's films and two Te-rich glasses mostly read high. It followed the changes among bulk Ge–Ga–Se glasses, but among like tellurides it did worse than assuming none. Other temperatures are unchecked, and many such glasses soften or crystallise below 600 K.", "at_300_k_w_per_m_k": 0.139, "along_x_y_and_z_at_300_k_w_per_m_k": [0.148, 0.143, 0.126], "by_temperature_w_per_m_k": {"100 K": 0.13, "150 K": 0.135, "200 K": 0.137, "250 K": 0.138, "300 K": 0.139, "400 K": 0.139, "500 K": 0.14, "600 K": 0.14}}, "dielectric_response": {"method": "Perturbation theory in r²SCAN+rVV10 by our DFT code, on one shifted k-point, with the ions' part from the harmonic modes at Γ. One soft mode can dominate that part in a cell.", "known_error": "These weren't checked against measurements, and defect levels in a quenched cell's gap can inflate them. In 99 chalcogenide cells the electronic constant was a median 6% above that of a method in VASP, and the static one 9%. In this cell, the program warned that the k-points may be too few for this response.", "electronic_dielectric_constant": 13.9, "static_dielectric_constant": 28.1, "mean_born_charges_e": {"Ge": 2.2, "In": 2.89, "Te": -1.49}}, "notes_on_the_results": {"remarks": ["1 of the 6 melts ended with crystallites or stacked layers, and is left out."]}, "run_times": ["r²SCAN+rVV10 relaxation, perturbation theory with a field and Allen–Feldman sums in our DFT code (98 atoms): 1,157 s on 16 vCPUs (AMD EPYC)."]}